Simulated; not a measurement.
{"formula": "LiPdAlF6", "space_group": "P-31c", "property": "magnetic ground state among collinear orders", "method": {"name": "r²SCAN", "program": "dft", "known_error": "On insulators without a U in our tests, it told rightly whether a magnet has a net moment or is an antiferromagnet in 124 of 135, missed measured ordered moments by 0.4 μB on average, and gave an order to 9 of 22 that really have none. Its competing phases and elements may have used one too. Put on one zero, their energies agreed within 0.13 meV per atom in nine of ten, but about one magnetic run in fifty ended in another state."}, "notes": ["The moments are spins alone, and a site's is that within a sphere whose radius is about 0.4 of its atom's shortest bond."], "caution": "Some of these results are doubtful; see the notes after them.", "structure": {"cell": {"a": 4.974, "c": 9.133}, "sites": [["Li", "2c", "1/3", "2/3", 0.25], ["Pd", "2b", 0, 0, 0], ["Al", "2d", "2/3", "1/3", 0.25], ["F", "12i", 0.0265, 0.372, 0.639]], "relaxed_in": "r²SCAN", "starting_structure": "a calculated one from the Materials Project"}, "values": {"magnetic_order": "antiferromagnetic", "kind_of_order_is_decided_in_this_method": true, "net_moment_μB_per_formula_unit": 0.0, "site_moments_μB": {"Pd": [1.48, -1.48], "F": [0.06, -0.06]}, "list_of_orders": [{"order": "the ground state's order (spins opposed in all of the Pd–Pd pairs at 4.57 Å and none at 4.97 Å)", "energy_meV_per_magnetic_atom": -8.2}, {"order": "spins opposed in none of the Pd–Pd pairs at 4.57 Å and 2/3 at 4.97 Å", "energy_meV_per_magnetic_atom": -5.2}, {"order": "spins opposed in half of the Pd–Pd pairs at 4.57 Å and none at 4.97 Å", "energy_meV_per_magnetic_atom": -4.1}, {"order": "spins opposed in half of the Pd–Pd pairs at 4.57 Å and 2/3 at 4.97 Å", "energy_meV_per_magnetic_atom": -3.8}, {"order": "parallel spins", "energy_meV_per_magnetic_atom": 0}]}, "ground_state": {"method": "r²SCAN", "program": "dft", "energy_above_hull_meV_per_atom": 0}, "notes_on_the_results": {"notes": ["By their coarse meshes of k-points, the list's energies can be several meV off.", "Spins are opposed in all of the Pd–Pd pairs at 4.57 Å and in none at 4.97 Å. The spins form alternating (001) layers, 4.6 Å apart.", "This is the lowest state found from eight collinear starts. The list's distances and energies, per Pd, are from rougher runs with fewer k-points, on the structure relaxed from parallel spins. With the full k-points, and relaxed only where that promised a gain, this state lies 8.2 meV per Pd below parallel spins. Relaxing this order promised next to no gain, so its structure is the one to which the parallel start relaxed. The list leaves out further states, from −2.4 up.", "Without a U, the gap in r²SCAN of a compound with moments on an open d shell can be several times too narrow."]}}